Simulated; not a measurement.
{"formula": "Cr3RhTe8", "space_group": "R-3m", "property": "magnetic ground state among collinear orders", "method": {"name": "r²SCAN+rVV10", "program": "dft", "known_error": "On metals of V to Ni other than oxides and halides in our tests, it told rightly whether a magnet has a net moment or is an antiferromagnet in 82 of 96, made strong magnets' net moments 14% too large on average, and gave moments to 13 of 22 that have no magnetic order. Its competing phases and elements may have used any of our builds. Put on one zero, their energies agreed within 0.13 meV per atom in nine of ten, but about one magnetic run in fifty ended in another state."}, "notes": ["The moments are spins alone, and a site's is that within a sphere whose radius is about 0.4 of its atom's shortest bond.", "A label such as Te1 counts that element's sites, in the structure's order.", "The values with spin–orbit coupling rest on a further run, with no atom moved and the spins started along c. All the others leave it out.", "The polarisation is averaged over about 0.1 eV.", "Moments that are too large can reverse the polarisation's sign, as they do in iron.", "In our tests, without rVV10, r²SCAN made most magnetic metals' net moments too large, a few by over half. A weak moment can be several times too large, and even a large one may not be real."], "caution": "Some of these results are doubtful; see the notes after them.", "values": {"magnetic_order": "ferromagnetic", "kind_of_order_is_decided_in_this_method": true, "net_moment_μB_per_formula_unit": 7.7, "magnetisation_T": 0.29, "site_moments_μB": {"Cr": 2.92, "Te1": -0.16, "Te2": -0.13}, "spin_polarisation_at_fermi_level_percent": 19, "with_spin_orbit": {"sizes_of_spin_moments_μB": {"Cr": 2.92, "Te": 0.14}, "net_spin_moment_μB_per_formula_unit": 7.61}, "without_it_on_the_same_k_points": {"sizes_of_spin_moments_μB": {"Cr": 2.91, "Te": 0.14}, "net_spin_moment_μB_per_formula_unit": 7.52}, "list_of_orders": [{"order": "parallel spins", "energy_meV_per_magnetic_atom": 0}, {"order": "spins opposed in none of the Cr–Cr pairs at 3.76 Å, none at 6.51 Å and all at 6.79 Å", "energy_meV_per_magnetic_atom": 2.5}, {"order": "spins opposed in 1/3 of the Cr–Cr pairs at 3.76 Å, 2/3 at 6.51 Å and 1/6 at 6.79 Å", "energy_meV_per_magnetic_atom": 20}, {"order": "spins opposed in 1/3 of the Cr–Cr pairs at 3.76 Å, 2/3 at 6.51 Å and 1/3 at 6.79 Å", "energy_meV_per_magnetic_atom": 22}]}, "structure": {"cell": {"a": 7.532, "c": 19.215}, "sites": [["Cr", "9d", 0.5, 0, 0.5], ["Rh", "3b", 0, 0, 0.5], ["Te", "6c", 0, 0, 0.2495], ["Te", "18h", 0.1651, 0.8349, 0.5817]], "relaxed_in": "r²SCAN+rVV10", "starting_structure": "a calculated one from the Alexandria database"}, "ground_state": {"method": "r²SCAN+rVV10", "program": "dft", "energy_above_hull_meV_per_atom": 67}, "notes_on_the_results": {"notes": ["By their coarse meshes of k-points, the list's energies can be several meV off.", "The crystal's relaxation began in space group C2/m with 12 atoms in the primitive cell, and ended within 0.03 Å of the higher symmetry of space group R-3m.", "This is the lowest state found from nine collinear starts. The list's distances and energies, per Cr, are from rougher runs with fewer k-points, on the structure relaxed from parallel spins. With the two compared states relaxed and with the full k-points, the best other state lies 4.9 meV per Cr higher. The list leaves out further states, from +23 up."]}}